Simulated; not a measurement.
{"subject": "A step of wet etching: the Si–Si bond of Si(OH)₃–Si(SiH₃)(GeH₃)₂, attacked in water by HF, with 3 further water molecules", "context": "The cluster is a free molecule that stands for one site of SiGe, with no lattice to hold it. The etchant is met in dilute HF. Clusters and etchants are crossed systematically, so this needn't be a workable etch, and one step's rate isn't a film's etch rate.", "cluster_smiles": "O[Si:1](O)(O)[Si:2]([SiH3])([GeH3])[GeH3]", "etchant_smiles": "[FH:3]", "numbered_atoms": "1 is the centre, 2 leaves it, and 3 or an atom like it attacks. Protons on N, O, S and halogens are free to move, so the names are of the starting forms.", "total_charge": 0, "method": {"search": "A learned potential (OrbMol-v2), with a correction for the solvent that we fitted to DFT, searched at random for the complexes, intermediates and saddles, with protons passing directly or by way of the other molecules. It kept only paths on which the named etchant breaks the named bond, though a water may bind the centre too, and which leave the cluster's other bonds whole. So an attack by another of the molecules, on another bond or on a capping group may be faster. Most of that search ran on a quicker network that we taught to copy the potential, which then refined the lowest. All structures are closed shells, so no path by way of radicals, or of the solid's own electrons and holes, was searched.", "structures_and_vibrations": "B3LYP-D4 in PySCF, in a C-PCM continuum of water with SMD's radii (but at least 2 Å for metals), then converged the lowest candidates, followed each saddle downhill to both its ends by relaxations in short steps, and gave the vibrations, by differences of its forces. Its basis is def2-SVP on H to F, and def2-TZVP on heavier atoms without the main groups' f functions, with diffuse functions on N, chalcogens and halogens. Every structure, vibration and energy here is from DFT or beyond. ", "energies": "Final energies are single points by PySCF, in the def2-TZVPD basis with density fitting, in SMD's continuum of water at 25 °C, with SMD18's radii for Br and I and at least 2 Å for each metal. Elements past Kr have def2's scalar-relativistic core potentials, and there is no other relativity, no spin–orbit coupling and no counterpoise correction. The second continuum is C-PCM, with 1.2 times the van der Waals radii (1.32 Å for H, and at least 2.4 Å for metals) and no surface tensions. The values in a vacuum are on the same structures. There most ions with two or more negative charges don't bind their last electrons, which only the basis holds in. CCSD(T) is a composite estimate of its basis limit in a vacuum, with ωB97M-V's solvation energy added: Hartree–Fock in quadruple zeta, MP2's correlation extrapolated from triple and quadruple zeta (both by PySCF), and Psi4's DLPNO-CCSD(T) less its local MP2 in triple zeta, with its normal cut-offs, but for a tight one on pairs and looser ones on triples. The bases are jun-cc-pV(n+d)Z for H, B to F and Al to Cl, cc-pwCVnZ for the d block, and aug-cc-pwCVnZ less its highest diffuse shell for the heavier p block, with core potentials from Cu on. The d block's outer cores and the heavier p block's d shells are correlated, and other cores are frozen. On 14 small reactions of ours, the local approximation was 0.014 eV (0.6% of their mean size) from canonical CCSD(T) on average, and at most 0.04 eV (3%), and bound every complex a little too weakly.", "charges_and_bond_orders": "Charges, Wiberg's bond orders (both in intrinsic atomic orbitals) and frontier levels are ωB97M-V's in SMD. Atoms are numbered by their lines in that point's own structure, and angles are in degrees.", "free_energies": "A free energy adds to each method's energy the zero-point and thermal terms of a rigid rotor and harmonic oscillator, with Grimme's free-rotor entropy for soft modes, at 1 mol/L. Each state is the lowest arrangement that was found for it, with no symmetry number or entropy of conformers, so values are for one bond. Changes of conformer and of hydrogen bonds, the moves of protons away from an intermediate's centre or within the reactants' and products' complexes, and a metal's uptake of water are all taken to be fast.", "barriers_and_rates": "The barrier is the largest rise in free energy along the path, from the separate reactants, their complex, or any intermediate that is reached before that rise's top. B3LYP-D4, with estimated thermal terms, judges which minima off the path are so reached. But where such a minimum seemed deep enough to raise the barrier, and its way in lay within about 30 kJ/mol of that top, ωB97M-V at 25 °C settles it for all methods. Every method's barrier is along the path that is lowest by ωB97M-V, which needn't be its own lowest. Rates are Eyring's, with no tunnelling or recrossing. The continuum is that of pure water at 25 °C at every temperature, which is a rough stand-in for a hot or concentrated bath, and its own entropy is counted in the energy. Bringing molecules together costs a gas's entropy here, so a barrier from the separate reactants probably grows too fast with temperature, by roughly 15 kJ/mol in 100 K, and these rates give no reliable activation energy."}, "known_errors": "These calculations missed their check against measurements, in every method. On 31 measured rates of molecules in water, ωB97M-V's barriers are 13 kJ/mol (17%) off on average, which is over a hundredfold in rate. It orders 49 of 53 clearly different pairs of molecules' rates rightly, but its differences are about as far off as the measured ones are large. Against 19 etch rates of Si, Ge and their compounds, each taken as one site's barrier, it's 27 kJ/mol (30%) off, and orders only 16 of 21 clear pairs rightly, so it doesn't predict selectivities. Its 22 activation energies are 30 kJ/mol (51%) too low on average. No molecule tested an oxidation, fluoride's attack on Si, or any bond of Si or Ge but Si–O, and nothing tested HfO₂, ZrO₂, a low-k film or any III–V compound but AlN. For Si–Si and Si–H bonds, ωB97M-V's barriers are 4 kJ/mol (5%) off on average against five etch rates of silicon, in baths with no oxidant. In our own tests, three new searches in place of the one, with an earlier and less thorough way of following them up, moved 102 barriers by 4 kJ/mol (6%) on average, 13 of them by over 10, and by at most 26. Converging and vibrating the structures again in a triple-zeta basis on every atom moved 21 smaller cases' barriers by 1.2 kJ/mol (1.4%) on average, and by at most 4. The forces leave out the grid's response. Adding it, on a finer grid, moved 34 structures' free energies by 0.3 kJ/mol on average (0.4% of a typical barrier), and by at most 3.", "separate_reactants": {"about": "The zero of every level is the cluster alone at 1 mol/L, and the etchant together with its waters at 1 mol/L, each in the continuum.", "cluster": {"centre": "Si2", "centre's_charge": 1.59, "centre's_neighbours": [{"atoms": "Si2–Si5", "group": "Si(Ge)(Ge)(Si), which leaves", "length_ang": 2.329, "bond_order": 0.88, "charge": -0.2}, {"atoms": "Si2–O1", "group": "OH", "length_ang": 1.65, "bond_order": 0.74, "charge": -0.91, "hydrogen_bonds_accepted": 0, "angle_from_the_leaving_atom": 114}, {"atoms": "Si2–O3", "group": "OH", "length_ang": 1.65, "bond_order": 0.74, "charge": -0.91, "hydrogen_bonds_accepted": 0, "angle_from_the_leaving_atom": 114}, {"atoms": "Si2–O4", "group": "OH", "length_ang": 1.65, "bond_order": 0.76, "charge": -0.91, "hydrogen_bonds_accepted": 0, "angle_from_the_leaving_atom": 106}], "highest_filled_eV": -9.524, "lowest_empty_eV": 0.748, "imaginary_modes_counted_as_real_per_cm": ["32i"]}, "etchant_with_its_waters": {"molecules": "HF + 3 H₂O", "highest_filled_eV": -11.694}}, "mechanism": "associative: the centre takes a new group, and the bond breaks afterwards", "lowest_path_found": [{"point": "the reactants' complex", "molecules": "Ge₂Si₃H₁₂O₃ + HF + 3 H₂O", "free_energy_at_25_C_kJ_per_mol": {"ωB97M-V": 14.7, "PBE0-D3(BJ)": 9.4, "r²SCAN-D4": 7.1, "LC-ωPBE-D3(BJ)": 13.6, "ωB97M-V in C-PCM": 26.1}, "energy_without_thermal_terms_by_ωB97M-V_kJ_per_mol": -42.3, "centre": "Si2", "centre's_charge": 1.57, "centre's_neighbours": [{"atoms": "Si2–Si5", "group": "Si(Ge)(Ge)(Si), which leaves", "length_ang": 2.335, "bond_order": 0.89, "charge": -0.19}, {"atoms": "Si2–O1", "group": "OH", "length_ang": 1.652, "bond_order": 0.75, "charge": -0.9, "hydrogen_bonds_accepted": 1, "angle_from_the_leaving_atom": 110}, {"atoms": "Si2–O3", "group": "OH", "length_ang": 1.65, "bond_order": 0.76, "charge": -0.91, "hydrogen_bonds_accepted": 0, "angle_from_the_leaving_atom": 105}, {"atoms": "Si2–O4", "group": "OH", "length_ang": 1.646, "bond_order": 0.76, "charge": -0.93, "hydrogen_bonds_accepted": 0, "angle_from_the_leaving_atom": 114}], "imaginary_modes_counted_as_real_per_cm": ["8i"]}, {"point": "saddle 1", "what": "Between the two ends of its descents, Si2–F9 forms and H27 moves from F9 to O10.", "unstable_mode_per_cm": "152i", "that_mode_mostly_changes": ["Si2–F9", "F9–H27"], "free_energy_at_25_C_kJ_per_mol": {"ωB97M-V": 52.0, "PBE0-D3(BJ)": 54.9, "r²SCAN-D4": 49.2, "LC-ωPBE-D3(BJ)": 55.5, "ωB97M-V in C-PCM": 66.8}, "energy_without_thermal_terms_by_ωB97M-V_kJ_per_mol": -14.8, "centre": "Si2", "centre's_charge": 1.58, "centre's_neighbours": [{"atoms": "Si2–Si5", "group": "Si(Ge)(Ge)(Si), which leaves", "length_ang": 2.338, "bond_order": 0.86, "charge": -0.17}, {"atoms": "Si2–O1", "group": "OH", "length_ang": 1.661, "bond_order": 0.74, "charge": -0.91, "hydrogen_bonds_accepted": 0, "angle_from_the_leaving_atom": 120}, {"atoms": "Si2–O3", "group": "OH", "length_ang": 1.7, "bond_order": 0.66, "charge": -0.94, "hydrogen_bonds_accepted": 0, "angle_from_the_leaving_atom": 103}, {"atoms": "Si2–O4", "group": "OH", "length_ang": 1.684, "bond_order": 0.68, "charge": -0.87, "hydrogen_bonds_accepted": 1, "angle_from_the_leaving_atom": 117}, {"atoms": "Si2–F9", "group": "F", "length_ang": 2.178, "bond_order": 0.21, "charge": -0.64, "hydrogen_bonds_accepted": 1, "angle_from_the_leaving_atom": 80}], "other_changing_bonds": [{"atoms": "F9–H27", "length_ang": 1.34, "bond_order": 0.25}, {"atoms": "O10–H27", "length_ang": 1.066, "bond_order": 0.58}]}, {"point": "intermediate 1", "what": "an adduct", "molecules": "Ge₂Si₃H₁₂O₃F⁻ + H₃O⁺ + 2 H₂O", "free_energy_at_25_C_kJ_per_mol": {"ωB97M-V": 39.4, "PBE0-D3(BJ)": 39.0, "r²SCAN-D4": 30.8, "LC-ωPBE-D3(BJ)": 43.0, "ωB97M-V in C-PCM": 42.2}, "energy_without_thermal_terms_by_ωB97M-V_kJ_per_mol": -33.5, "centre": "Si2", "centre's_charge": 1.6, "centre's_neighbours": [{"atoms": "Si2–Si5", "group": "Si(Ge)(Ge)(Si), which leaves", "length_ang": 2.358, "bond_order": 0.84, "charge": -0.18}, {"atoms": "Si2–O1", "group": "OH", "length_ang": 1.692, "bond_order": 0.68, "charge": -0.87, "hydrogen_bonds_accepted": 1, "angle_from_the_leaving_atom": 121}, {"atoms": "Si2–O3", "group": "OH", "length_ang": 1.803, "bond_order": 0.51, "charge": -0.84, "hydrogen_bonds_accepted": 1, "angle_from_the_leaving_atom": 92}, {"atoms": "Si2–O4", "group": "OH", "length_ang": 1.696, "bond_order": 0.68, "charge": -0.87, "hydrogen_bonds_accepted": 1, "angle_from_the_leaving_atom": 121}, {"atoms": "Si2–F9", "group": "F", "length_ang": 1.757, "bond_order": 0.46, "charge": -0.66, "hydrogen_bonds_accepted": 0, "angle_from_the_leaving_atom": 90}]}, {"point": "saddle 2", "what": "Between the two ends of its descents, Si2–Si5 breaks.", "unstable_mode_per_cm": "51i", "that_mode_mostly_changes": ["Si2–Si5"], "free_energy_at_25_C_kJ_per_mol": {"ωB97M-V": 54.5, "PBE0-D3(BJ)": 53.9, "r²SCAN-D4": 50.1, "LC-ωPBE-D3(BJ)": 74.4, "ωB97M-V in C-PCM": 64.5}, "energy_without_thermal_terms_by_ωB97M-V_kJ_per_mol": -11.7, "centre": "Si2", "centre's_charge": 1.9, "centre's_neighbours": [{"atoms": "Si2–Si5", "group": "Si(Ge)(Ge)(Si), which leaves", "length_ang": 3.075, "bond_order": 0.26, "charge": -0.45}, {"atoms": "Si2–O1", "group": "OH", "length_ang": 1.654, "bond_order": 0.72, "charge": -0.87, "hydrogen_bonds_accepted": 1, "angle_from_the_leaving_atom": 82}, {"atoms": "Si2–O3", "group": "OH", "length_ang": 1.664, "bond_order": 0.69, "charge": -0.86, "hydrogen_bonds_accepted": 1, "angle_from_the_leaving_atom": 83}, {"atoms": "Si2–O4", "group": "OH", "length_ang": 1.637, "bond_order": 0.77, "charge": -0.89, "hydrogen_bonds_accepted": 0, "angle_from_the_leaving_atom": 85}, {"atoms": "Si2–F9", "group": "F", "length_ang": 1.631, "bond_order": 0.57, "charge": -0.61, "hydrogen_bonds_accepted": 0, "angle_from_the_leaving_atom": 177}]}, {"point": "intermediate 2", "what": "an intermediate with the bond broken and a new group on the centre", "molecules": "SiH₃O₃F + Ge₂Si₂H₉⁻ + H₃O⁺ + 2 H₂O", "free_energy_at_25_C_kJ_per_mol": {"ωB97M-V": 36.5, "PBE0-D3(BJ)": 35.9, "r²SCAN-D4": 28.0, "LC-ωPBE-D3(BJ)": 58.0, "ωB97M-V in C-PCM": 47.4}, "energy_without_thermal_terms_by_ωB97M-V_kJ_per_mol": -29.6, "centre": "Si2", "centre's_charge": 2.0, "centre's_neighbours": [{"atoms": "Si2–Si5", "group": "Si(Ge)(Ge)(Si), which leaves", "length_ang": 4.309, "bond_order": 0, "charge": -0.45}, {"atoms": "Si2–O1", "group": "OH", "length_ang": 1.614, "bond_order": 0.8, "charge": -0.93, "hydrogen_bonds_accepted": 0, "angle_from_the_leaving_atom": 72}, {"atoms": "Si2–O3", "group": "OH", "length_ang": 1.616, "bond_order": 0.78, "charge": -0.91, "hydrogen_bonds_accepted": 0, "angle_from_the_leaving_atom": 44}, {"atoms": "Si2–O4", "group": "OH", "length_ang": 1.639, "bond_order": 0.73, "charge": -0.89, "hydrogen_bonds_accepted": 1, "angle_from_the_leaving_atom": 123}, {"atoms": "Si2–F9", "group": "F", "length_ang": 1.606, "bond_order": 0.63, "charge": -0.58, "hydrogen_bonds_accepted": 0, "angle_from_the_leaving_atom": 125}]}, {"point": "saddle 3", "what": "Between the two ends of its descents, H25 moves from O11 to Si5.", "unstable_mode_per_cm": "862i", "that_mode_mostly_changes": ["O11–H25", "Si5–H25"], "free_energy_at_25_C_kJ_per_mol": {"ωB97M-V": 33.9, "PBE0-D3(BJ)": 33.1, "r²SCAN-D4": 19.8, "LC-ωPBE-D3(BJ)": 50.8, "ωB97M-V in C-PCM": 40.5}, "energy_without_thermal_terms_by_ωB97M-V_kJ_per_mol": -19.5, "note": "By ωB97M-V, with the thermal terms, it lies under a neighbouring minimum, and so is no barrier from that side.", "centre": "Si2", "centre's_charge": 2.0, "centre's_neighbours": [{"atoms": "Si2–Si5", "group": "Si(Ge)(Ge)(Si), which leaves", "length_ang": 4.33, "bond_order": 0, "charge": -0.34}, {"atoms": "Si2–O1", "group": "OH", "length_ang": 1.612, "bond_order": 0.81, "charge": -0.93, "hydrogen_bonds_accepted": 0, "angle_from_the_leaving_atom": 66}, {"atoms": "Si2–O3", "group": "OH", "length_ang": 1.63, "bond_order": 0.74, "charge": -0.88, "hydrogen_bonds_accepted": 1, "angle_from_the_leaving_atom": 51}, {"atoms": "Si2–O4", "group": "OH", "length_ang": 1.625, "bond_order": 0.77, "charge": -0.91, "hydrogen_bonds_accepted": 0, "angle_from_the_leaving_atom": 142}, {"atoms": "Si2–F9", "group": "F", "length_ang": 1.608, "bond_order": 0.62, "charge": -0.59, "hydrogen_bonds_accepted": 0, "angle_from_the_leaving_atom": 107}], "other_changing_bonds": [{"atoms": "Si5–H25", "length_ang": 1.894, "bond_order": 0.47}, {"atoms": "O11–H25", "length_ang": 1.204, "bond_order": 0.43}]}, {"point": "the products' complex", "molecules": "SiH₃O₃F + Ge₂Si₂H₁₀ + 3 H₂O", "free_energy_at_25_C_kJ_per_mol": {"ωB97M-V": -100.4, "PBE0-D3(BJ)": -80.5, "r²SCAN-D4": -92.8, "LC-ωPBE-D3(BJ)": -86.0, "ωB97M-V in C-PCM": -90.1}, "energy_without_thermal_terms_by_ωB97M-V_kJ_per_mol": -159.8, "centre": "Si2", "centre's_charge": 1.99, "centre's_neighbours": [{"atoms": "Si2–Si5", "group": "SiH(Ge)(Ge)(Si), which leaves", "length_ang": 4.215, "bond_order": 0, "charge": 0.08}, {"atoms": "Si2–O1", "group": "OH", "length_ang": 1.629, "bond_order": 0.76, "charge": -0.91, "hydrogen_bonds_accepted": 0}, {"atoms": "Si2–O3", "group": "OH", "length_ang": 1.615, "bond_order": 0.79, "charge": -0.94, "hydrogen_bonds_accepted": 0}, {"atoms": "Si2–O4", "group": "OH", "length_ang": 1.615, "bond_order": 0.8, "charge": -0.94, "hydrogen_bonds_accepted": 0}, {"atoms": "Si2–F9", "group": "F", "length_ang": 1.616, "bond_order": 0.61, "charge": -0.59, "hydrogen_bonds_accepted": 0}]}], "barrier": {"at_25_C_kJ_per_mol": {"ωB97M-V": 54.5, "PBE0-D3(BJ)": 54.9, "r²SCAN-D4": 50.1, "LC-ωPBE-D3(BJ)": 74.4, "ωB97M-V in C-PCM": 66.8}, "range_over_the_methods_kJ_per_mol": 24.3, "that_range_as_percent_of_ωB97M-V's_barrier": 45, "by_ωB97M-V_it_runs": "from the separate reactants to saddle 2", "its_parts_by_ωB97M-V_kJ_per_mol": {"energy_in_a_vacuum": 6.3, "the_continuum": -18.0, "zero_point_energy": 11.8, "thermal_enthalpy": -2.4, "minus_T_times_entropy": 56.8}, "the_same_rise_by_the_structures'_B3LYP-D4_kJ_per_mol": 76.3}, "rates": [{"celsius": 25, "barrier_by_ωB97M-V_kJ_per_mol": 54.5, "log10_of_the_rate_per_second_with_1_mol_per_L_of_etchant": {"ωB97M-V": 3.3, "PBE0-D3(BJ)": 3.2, "r²SCAN-D4": 4.0, "LC-ωPBE-D3(BJ)": -0.2, "ωB97M-V in C-PCM": 1.1}, "log10_of_the_dilute_rate_constant_from_the_separate_reactants_by_ωB97M-V_L_per_mol_s": 3.3}, {"celsius": 80, "barrier_by_ωB97M-V_kJ_per_mol": 65.2, "log10_of_the_rate_per_second_with_1_mol_per_L_of_etchant": {"ωB97M-V": 3.2, "PBE0-D3(BJ)": 3.1, "r²SCAN-D4": 3.9, "LC-ωPBE-D3(BJ)": 0.3, "ωB97M-V in C-PCM": 1.4}}], "other_minima": [{"point": "intermediate 3", "what": "an adduct", "molecules": "Ge₂Si₃H₁₃O₃F + 3 H₂O", "free_energy_at_25_C_kJ_per_mol": {"ωB97M-V": 13.2, "PBE0-D3(BJ)": 19.1, "r²SCAN-D4": 15.0, "LC-ωPBE-D3(BJ)": 17.1, "ωB97M-V in C-PCM": 26.1}, "energy_without_thermal_terms_by_ωB97M-V_kJ_per_mol": -57.8, "centre": "Si2", "centre's_charge": 1.61, "centre's_neighbours": [{"atoms": "Si2–Si5", "group": "Si(Ge)(Ge)(Si), which leaves", "length_ang": 2.351, "bond_order": 0.84, "charge": -0.19}, {"atoms": "Si2–O1", "group": "OH", "length_ang": 1.684, "bond_order": 0.69, "charge": -0.88, "hydrogen_bonds_accepted": 1, "angle_from_the_leaving_atom": 119}, {"atoms": "Si2–O3", "group": "OH", "length_ang": 1.671, "bond_order": 0.73, "charge": -0.91, "hydrogen_bonds_accepted": 0, "angle_from_the_leaving_atom": 120}, {"atoms": "Si2–O4", "group": "OH₂", "length_ang": 1.909, "bond_order": 0.39, "charge": -0.73, "hydrogen_bonds_accepted": 0, "angle_from_the_leaving_atom": 94}, {"atoms": "Si2–F9", "group": "F", "length_ang": 1.729, "bond_order": 0.49, "charge": -0.65, "hydrogen_bonds_accepted": 0, "angle_from_the_leaving_atom": 91}]}], "net_reaction": {"about": "That bond's reaction with the neutral reagent, between separate molecules in the continuum with no explicit water, each at 1 mol/L but for water, which is pure. Against eight measured equilibria, ωB97M-V's net reactions are 28 kJ/mol (109%) too favourable for the four in which HF replaces a borate's OH, and 6 (47%) off on average for the rest. Against the NBS tables (Wagman et al., J. Phys. Chem. Ref. Data 11, Suppl. 2, 1982), ωB97M-V in SMD hydrates a lone HF 14 kJ/mol (43%) too weakly, and a water 4 kJ/mol (16%) too strongly, which by itself makes the side with HF too high.", "smiles": "F + O[Si](O)(O)[Si]([SiH3])([GeH3])[GeH3] >> O[Si](O)(O)F + [SiH3][SiH]([GeH3])[GeH3]", "free_energy_at_25_C_kJ_per_mol": {"ωB97M-V": -148.7, "PBE0-D3(BJ)": -127.6, "r²SCAN-D4": -146.1, "LC-ωPBE-D3(BJ)": -131.7, "CCSD(T)": -147.4, "ωB97M-V in C-PCM": -150.6}, "energy_without_thermal_terms_by_ωB97M-V_kJ_per_mol": -132.9}, "other_saddles_or_held_points": {"about": "These are the structures' own B3LYP-D4 energies, with no thermal terms, above the reactants' complex. None is on the paths above.", "list": [{"between": ["the reactants' complex", "intermediate 3"], "is_a_saddle": true, "energy_kJ_per_mol": 53.0, "changing_bonds_ang": ["Si–F 1.89", "O–H 1.58", "F–H 1.51", "O–H 1.16", "O–H 1.27"]}, {"between": ["intermediate 3", "intermediate 2"], "is_a_saddle": true, "energy_kJ_per_mol": 65.5, "changing_bonds_ang": ["Si–Si 3.08", "O–H 1.51", "O–H 1.03"]}]}, "starts_in_the_search": 8886, "series": ["Si(OH)₃ bound to a larger piece of Si or SiGe, in which what changes is the group that leaves", "Si(OH)₃–Si(SiH₃)(GeH₃)₂ with each etchant"], "structures_ang": {"the separate cluster": ["O 2.295 1.696 -0.668", "Si 1.050 1.460 0.389", "O 1.892 1.345 1.803", "O 0.004 2.736 0.398", "Si -0.239 -0.419 -0.098", "Si 1.203 -2.253 -0.294", "Ge -1.801 -0.771 1.679", "Ge -1.390 -0.039 -2.160", "H 2.082 1.806 -1.607", "H 1.396 1.192 2.622", "H 0.343 3.627 0.582", "H 1.978 -2.443 0.961", "H 2.163 -2.046 -1.411", "H 0.435 -3.497 -0.563", "H -1.061 -0.944 3.022", "H -2.755 0.435 1.801", "H -2.645 -2.037 1.421", "H -0.389 0.322 -3.277", "H -2.169 -1.298 -2.593", "H -2.391 1.125 -2.009"], "the reactants' complex": ["O -0.210 1.063 1.615", "Si 0.430 1.464 0.147", "O 0.295 3.079 -0.168", "O 2.038 1.112 0.144", "Si -0.771 0.407 -1.553", "Si -0.434 1.636 -3.518", "Ge 0.032 -1.824 -1.885", "Ge -3.104 0.358 -1.029", "F 2.784 -0.907 1.765", "O 1.211 -2.650 1.660", "O 1.528 0.695 3.612", "O -1.111 -1.510 1.975", "H 0.407 1.030 2.402", "H 0.792 3.708 0.379", "H 2.350 0.341 0.672", "H -1.025 2.995 -3.397", "H -1.066 0.956 -4.680", "H 1.019 1.785 -3.802", "H -0.585 -2.799 -0.862", "H -0.339 -2.318 -3.299", "H 1.567 -1.882 -1.742", "H -3.930 -0.080 -2.257", "H -3.597 1.751 -0.587", "H -3.385 -0.640 0.114", "H 2.037 -1.752 1.695", "H 0.284 -2.244 1.752", "H 1.236 -3.074 0.785", "H 2.063 1.464 3.866", "H 2.130 0.124 3.089", "H -1.748 -1.731 1.278", "H -0.896 -0.557 1.830"], "saddle 1": ["O -1.456 3.066 0.177", "Si -0.525 1.868 0.853", "O 0.439 2.946 1.745", "O -1.235 1.000 2.111", "Si 1.040 0.732 -0.461", "Si 0.279 0.399 -2.646", "Ge 1.660 -1.347 0.547", "Ge 3.061 2.017 -0.553", "F -1.871 0.641 -0.343", "O -2.554 -1.632 0.041", "O -1.685 -1.655 2.464", "O -1.278 -3.325 -1.500", "H -2.142 2.703 -0.403", "H 1.214 2.565 2.182", "H -1.011 1.368 2.981", "H 1.425 0.151 -3.567", "H -0.430 1.610 -3.140", "H -0.641 -0.761 -2.764", "H 2.831 -2.001 -0.221", "H 0.503 -2.366 0.591", "H 2.127 -1.114 2.002", "H 2.815 3.421 -1.151", "H 4.138 1.327 -1.422", "H 3.662 2.215 0.857", "H -0.370 -3.382 -1.158", "H -2.234 -1.786 0.998", "H -2.247 -0.633 -0.171", "H -0.832 -2.117 2.509", "H -1.453 -0.693 2.395", "H -2.052 -2.271 -0.563", "H -1.179 -2.946 -2.389"], "intermediate 1": ["O 0.425 1.927 -0.241", "Si 0.398 0.412 0.512", "O 0.459 -0.319 -1.135", "O 1.877 -0.321 0.905", "Si -1.647 -0.651 1.009", "Si -2.400 -0.217 3.179", "Ge -3.310 0.098 -0.540", "Ge -1.466 -3.022 0.725", "F 0.377 1.201 2.082", "O 4.035 -0.310 -0.770", "O 1.813 2.794 -2.409", "O 2.333 0.269 -2.635", "H 0.391 2.653 0.399", "H 0.383 -1.285 -1.140", "H 2.153 -0.142 1.816", "H -1.401 -0.655 4.192", "H -3.674 -0.932 3.474", "H -2.650 1.236 3.383", "H -2.933 -0.280 -1.990", "H -4.697 -0.518 -0.244", "H -3.469 1.636 -0.489", "H -2.844 -3.720 0.720", "H -0.622 -3.663 1.850", "H -0.769 -3.349 -0.617", "H 2.231 1.279 -2.689", "H 4.633 0.406 -0.504", "H 3.311 -0.315 -0.091", "H 1.214 3.151 -3.083", "H 1.238 2.565 -1.634", "H 3.121 0.089 -2.018", "H 1.491 -0.018 -2.018"], "saddle 2": ["O -1.264 0.551 -1.943", "Si -0.214 1.761 -1.534", "O 1.319 1.291 -1.091", "O -0.783 3.214 -1.035", "Si -0.906 0.797 1.303", "Si -0.508 1.717 3.422", "Ge 0.166 -1.343 1.568", "Ge -3.191 0.088 1.569", "F 0.177 2.181 -3.061", "O -0.009 -1.666 -3.120", "O 2.274 -0.859 -2.337", "O 3.207 -2.419 -0.540", "H -1.798 0.171 -1.228", "H 1.430 1.090 -0.147", "H -1.072 3.240 -0.109", "H -1.249 3.000 3.614", "H -0.883 0.856 4.587", "H 0.936 2.049 3.614", "H -0.104 -2.278 0.358", "H 1.719 -1.214 1.628", "H -0.209 -2.174 2.828", "H -3.690 -0.686 0.315", "H -4.167 1.286 1.724", "H -3.486 -0.849 2.774", "H -0.115 -1.668 -4.085", "H 4.157 -2.283 -0.390", "H -0.567 -0.921 -2.796", "H 2.005 -0.009 -1.875", "H 2.659 -1.489 -1.618", "H 2.778 -2.178 0.302", "H 1.389 -1.259 -2.697"], "intermediate 2": ["O -1.182 2.157 0.824", "Si -0.448 1.753 2.203", "O 0.795 0.729 2.076", "O -1.454 1.100 3.321", "Si 1.355 -0.537 -0.970", "Si 3.058 -1.946 -1.759", "Ge 2.499 1.576 -1.157", "Ge 0.029 -0.387 -2.974", "F 0.125 3.134 2.792", "O -1.471 -1.659 3.052", "O -1.313 -1.691 0.530", "O -2.739 0.293 -0.394", "H -1.774 1.508 0.367", "H 0.914 0.217 1.233", "H -2.284 1.548 3.550", "H 2.570 -3.341 -1.981", "H 4.183 -2.065 -0.782", "H 3.693 -1.535 -3.050", "H 3.624 1.733 -0.095", "H 3.188 1.857 -2.524", "H 1.550 2.783 -0.922", "H 0.780 -0.012 -4.285", "H -1.106 0.672 -2.850", "H -0.708 -1.718 -3.297", "H -0.385 -1.374 0.251", "H -2.285 -2.087 3.362", "H -1.558 -0.708 3.294", "H -1.943 -0.977 0.184", "H -1.371 -1.695 1.575", "H -3.694 0.325 -0.214", "H -2.647 0.351 -1.362"], "saddle 3": ["O -1.703 1.789 0.500", "Si -1.026 1.788 1.962", "O 0.120 0.650 2.178", "O -2.032 1.578 3.221", "Si 1.227 -0.391 -1.024", "Si 2.741 -1.799 -2.132", "Ge 2.614 1.504 -0.494", "Ge -0.089 0.480 -2.841", "F -0.358 3.246 2.087", "O -0.718 -1.848 3.097", "O -0.883 -2.061 0.470", "O -2.848 -0.463 -0.443", "H -2.155 0.978 0.150", "H 0.513 0.242 1.377", "H -2.774 2.188 3.351", "H 2.050 -2.971 -2.746", "H 3.765 -2.360 -1.201", "H 3.498 -1.135 -3.234", "H 3.623 1.201 0.644", "H 3.457 2.002 -1.697", "H 1.778 2.719 -0.019", "H -1.283 -0.455 -3.177", "H 0.679 0.676 -4.177", "H -0.718 1.856 -2.508", "H 0.011 -1.377 0.041", "H -0.336 -0.946 3.062", "H -0.033 -2.405 3.499", "H -1.700 -1.555 0.203", "H -0.830 -2.036 1.478", "H -3.782 -0.603 -0.215", "H -2.807 -0.492 -1.415"], "the products' complex": ["O 0.721 3.244 -1.443", "Si 0.334 3.016 0.123", "O 1.376 2.015 0.845", "O -1.219 2.605 0.296", "Si -0.387 -0.979 -1.013", "Si -0.944 -3.254 -0.950", "Ge -1.796 0.172 -2.565", "Ge 1.901 -0.724 -1.665", "F 0.545 4.498 0.731", "O -1.928 1.115 2.378", "O 0.676 0.381 2.835", "O 1.652 -2.066 2.169", "H 0.667 2.482 -2.042", "H 1.113 1.425 1.605", "H -1.517 2.041 1.067", "H -0.133 -3.964 0.077", "H -0.681 -3.883 -2.271", "H -2.381 -3.447 -0.618", "H -1.221 1.556 -2.928", "H -1.924 -0.644 -3.869", "H -3.212 0.373 -1.984", "H 2.214 0.731 -2.066", "H 2.865 -1.127 -0.528", "H 2.202 -1.628 -2.880", "H 0.982 -2.740 1.973", "H -2.462 0.355 2.099", "H 1.003 -0.532 2.623", "H 1.047 0.602 3.703", "H -0.582 -0.406 0.341", "H -1.049 0.737 2.620", "H 2.137 -1.956 1.335"], "intermediate 3": ["O 0.391 -0.052 2.596", "Si 1.221 -0.094 1.131", "O 2.594 -1.033 0.967", "O 0.284 -1.729 0.824", "Si 0.286 0.982 -0.738", "Si 1.776 2.605 -1.526", "Ge -0.297 -0.448 -2.565", "Ge -1.718 2.134 -0.104", "F 2.126 1.321 1.541", "O 1.200 -3.439 -0.979", "O -2.324 -1.695 0.657", "O -2.358 -0.122 2.869", "H 0.643 0.711 3.138", "H 3.415 -0.527 1.053", "H 0.652 -2.345 0.124", "H 3.136 2.035 -1.730", "H 1.323 3.161 -2.832", "H 1.896 3.741 -0.573", "H -0.833 0.382 -3.753", "H 0.923 -1.247 -3.080", "H -1.390 -1.465 -2.173", "H -2.943 1.195 -0.124", "H -1.597 2.725 1.318", "H -2.012 3.302 -1.073", "H -1.375 -0.058 2.805", "H 1.417 -2.985 -1.810", "H 2.037 -3.833 -0.687", "H -2.570 -1.178 -0.126", "H -0.724 -1.722 0.735", "H -2.504 -1.101 1.430", "H -2.675 0.776 2.685"]}, "run_times": ["search by a learned potential (OrbMol-v2) plus a model of solvation (31 atoms): 848 s on 32 vCPUs (AMD EPYC).", "convergence of saddles, with the descents to their ends, by B3LYP-D4 in C-PCM water, in PySCF, 5 runs (31 atoms): 1,038 to 1,803 s each on 16 vCPUs (AMD EPYC, Intel Xeon).", "relaxation of the lowest candidates by B3LYP-D4 in C-PCM water, in PySCF, 5 runs (31 atoms): 673 to 996 s each on 16 vCPUs (AMD EPYC, Intel Xeon).", "vibrations by B3LYP-D4 in C-PCM water, in PySCF, 8 runs (31 atoms): 876 to 1,697 s each on 32 vCPUs (AMD EPYC, Intel Xeon).", "def2-TZVPD single points in PySCF, in four functionals in SMD water, and in ωB97M-V also in C-PCM and a vacuum, 10 runs (31 atoms): 736 to 1,031 s each on 8 vCPUs (AMD EPYC, Intel Xeon).", "search by a learned potential (OrbMol-v2) plus a model of solvation, 3 runs (11 to 20 atoms): 23 to 239 s each on 16 vCPUs (AMD EPYC).", "relaxation of the lowest candidates by B3LYP-D4 in C-PCM water, in PySCF (20 atoms): 490 s on 8 vCPUs (AMD EPYC).", "vibrations by B3LYP-D4 in C-PCM water, in PySCF, 2 runs (14 to 20 atoms): 206 to 478 s each on 16 vCPUs (AMD EPYC, Intel Xeon).", "relaxation of the lowest candidates by B3LYP-D4 in C-PCM water, in PySCF, 4 runs (2 to 14 atoms): 12 to 117 s each on 4 vCPUs (AMD EPYC).", "vibrations by B3LYP-D4 in C-PCM water, in PySCF, 3 runs (2 to 11 atoms): 7 to 113 s each on 4 vCPUs (AMD EPYC).", "search by a learned potential (OrbMol-v2) plus a model of solvation, 2 runs (2 to 8 atoms): 11 to 142 s each on 4 vCPUs (AMD EPYC).", "def2-TZVPD single points in PySCF, in four functionals in SMD water, and in ωB97M-V also in C-PCM and a vacuum, 5 runs (2 to 20 atoms): 11 to 472 s each on 4 vCPUs (AMD EPYC)."]}